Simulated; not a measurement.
{"formula": "La4PdIn", "space_group": "C2/c", "property": "optical response and colour of a metal", "method": {"name": "r²SCAN", "program": "dft", "known_error": "In our tests on 21 metals, its reflectance near 633 nm missed the measured one by 4 percentage points in the median, but by 19 to 28 in copper, TiN and AuAl₂, and in an earlier test by 38 in VN."}, "notes": ["The spectrum is that of independent particles, without local fields or spin–orbit coupling. The free electrons' damping isn't calculated, but taken as 0.1 eV. The transitions between bands are smeared by 0.1 eV, and their lifetimes, which would smooth peaks and dips, are left out.", "A reflectance is a flat surface's at normal incidence, and the colour is that of its mirror reflection in daylight. They and ε are means over polarisations. The film is free-standing and has that mean ε, and the sunlight is AM1.5G. The sphere is far smaller than the wavelength, and a value for a range is a mean over photon energy.", "r²SCAN misplaces the f levels of La, so the transitions from or to them are unreliable.", "The lowest plasmon is taken as the first energy at which ε₁ rises through zero with an ε₂ under 2, or under 5 if that zero is sharp. The strongest peak of energy loss can lie far higher. Over 8 eV ε₁ often grazes zero, so the plasmon can be many eV wide, and another zero could have counted. Its energy hasn't been tested against measurement."], "caution": "The crystal's structure or ground state is in some doubt; see the notes after the results.", "structure": {"cell": {"a": 8.985, "b": 14.783, "c": 6.137, "beta": 113.65}, "sites": [["La", "8f", 0.1145, 0.1942, 0.0732], ["La", "8f", 0.2201, 0.4243, 0.3525], ["Pd", "4e", 0, 0.9973, 0.25], ["In", "4e", 0, 0.6154, 0.25]], "relaxed_in": "r²SCAN", "starting_structure": "a calculated one from the Alexandria database"}, "values": {"unscreened_plasma_energy_of_free_electrons_eV": 2.12, "least_unscreened_plasma_energy_over_polarisations_eV": 1.94, "polarisation_of_plasmon_and_onset": "in the direction in which the crystal conducts best", "lowest_plasmon_eV": 10.82, "interband_onset_eV": null, "reflectance_percent": {"450 nm": 57, "550 nm": 64, "633 nm": 63, "650 nm": 63}, "permittivity_at_633_nm": {"ε1": -8.2, "ε2": 21}, "interband_ε2": {"0.5 eV": 86, "0.75 eV": 61, "1 eV": 51, "1.25 eV": 38, "1.5 eV": 28, "2 eV": 21, "3 eV": 8.2, "5 eV": 5.5}, "plasmonic_quality_−ε1/ε2_at_633_nm": 0.39, "colour_CIELAB": {"L*": 84, "a*": -2, "b*": 5, "C*": 6}, "sunlight_absorbed_by_an_opaque_piece_percent": 36, "daylight_through_a_10_nm_film_percent": 25, "width_of_hyperbolic_range_eV": 0.0, "absorption_of_a_small_sphere_in_water_um2_per_um3": {"400 to 700 nm": 21, "700 to 1350 nm": 4.4}, "mean_interband_ε2_from_800_to_2500_nm": 50}, "ground_state": {"method": "r²SCAN", "program": "dft", "energy_above_hull_meV_per_atom": 61, "magnetic_order": "none"}, "notes_on_the_results": {"notes": ["The free electrons' plasma energy is 2.12 eV (2.2 at 17° from c, 2.2 along b and 1.9 at 41° from a). The plasmon is given for light polarised in the direction in which the crystal conducts best. That polarisation's ε₁ first rises through zero at 0.78 eV, but with an ε₂ of 62 that is too damped to count as a plasmon. The lowest zero that is sharp, or has little loss, is the plasmon at 10.82 eV.", "For light polarised in the direction in which the crystal conducts best, the ε₂ of the transitions between bands is already over 1 at 0.3 eV, the lowest energy that is looked at, so no onset is given. A clear window, in which it stays under 1 just above the plasmon, is looked for only where the plasmon lies under 5 eV.", "At 633 nm, depending on the polarisation, the reflectance runs from 60 to 65%, a contrast of 5 points.", "The absorption of a small sphere of it in water has no strong, clear peak between 0.5 and 5 eV, but rises to 93 μm² per μm³ by 5 eV. The sphere's plasmon needs ε₁ near −3.5 and a small ε₂.", "From 0.3 eV, the lowest energy that is looked at, to 1.13 eV, ε₁ is negative for one polarisation and positive for another, and that is the widest of several such stretches. But to count as hyperbolic it has to be larger in size than ε₂ in both, and no such range is 0.05 eV wide. Within that stretch it comes nearest at 0.83 eV, where ε is −17 + 63i along b and 14 + 52i nearly perpendicular to the bc plane.", "The remaining notes are on the crystal's structure and ground state.", "Another structure of this formula, one from Alexandria in space group F-43m, lies 45 meV per atom below the crystal."]}, "run_times": {"this_property": ["r²SCAN single point with independent-particle optics (12 atoms, 175 k-points, 284 bands, k·p interpolation between the k-points): 2.4 min on 16 vCPUs (Intel Xeon)."]}}